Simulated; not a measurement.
{"series": "Competing phases: rutile TiO₂ with n times 2 La for Ti and 1 W for Ti, in the lowest arrangement found, stress-free", "what_changes": "the share", "about": "These values are gathered from the members' own records, and the series may have further members that aren't given here. A pair of members is compared in the methods that have both. The methods disagree on it if two put it in opposite orders, each by more than any stated margin, and it's otherwise too close to tell if one is within that margin. Signs are counted likewise. A percentage is null where the mean size is within the margin. Agreement between methods doesn't show that they're right.", "quantities": [{"quantity": "the anatase phase's energy over the rutile one's, in meV per formula unit", "methods_and_checks": [{"for": ["n = 0"], "about": "DFT in VASP at 0 K, in small ordered cells, from structures that the learned potential PET-MAD proposed. Each functional has its own relaxations, but for HSE06, which is on the r²SCAN+rVV10 structures. Of the checks against measurements that bear on such cells, r²SCAN+rVV10 passed none and missed 1, as the members' records say. Every method here puts undoped anatase, brookite and α-PbO₂-type TiO₂ below rutile, though all three are measured to lie above it."}, {"for": ["n = 1 in 16 formula units, Ti₁₃La₂WO₃₂", "n = 1 in 8 formula units, Ti₅La₂WO₁₆"], "about": "DFT in VASP at 0 K, in small ordered cells, from structures that the learned potential PET-MAD proposed. Each functional has its own relaxations, but for HSE06, which is on the r²SCAN+rVV10 structures. Of the checks against measurements that bear on such cells, r²SCAN+rVV10 passed none and missed 1, as the members' records say. A doped cell is one arrangement in one shape of cell, either of which can decide the sign of a change. Every method here puts undoped anatase, brookite and α-PbO₂-type TiO₂ below rutile, though all three are measured to lie above it."}], "members": [{"member": "n = 0", "r²SCAN+rVV10": -4.3, "PBEsol": -62.8, "LDA": -34.6, "HSE06": -91.3}, {"member": "n = 1 in 16 formula units, Ti₁₃La₂WO₃₂", "note": "As the cell repeats, its added La and W atoms form endless rows of sites under 4.7 Å apart, with the arrangement that is lowest in r²SCAN+rVV10 and the LDA. The rutile cell ends in another form in PBEsol than in r²SCAN+rVV10 and the LDA, so their values are for different structures, in which some distances differ by about 1.4 Å or more, even at one volume. The rutile cell is partly rebuilt, since in r²SCAN+rVV10, PBEsol and the LDA its framework has 2 bonds that the ideal phase lacks. The anatase cell ends in another form in PBEsol than in r²SCAN+rVV10 and the LDA, so their values are for different structures, in which some distances differ by about 2.7 Å or more, even at one volume. The anatase cell is partly rebuilt, since in r²SCAN+rVV10 and the LDA its framework has 4 bonds that the ideal phase lacks. HSE06's energy for the rutile cell isn't for the form that r²SCAN+rVV10 kept, but for another of that functional's relaxed forms, which HSE06 puts 15 meV per formula unit lower. HSE06's energy for the anatase cell isn't for the form that r²SCAN+rVV10 kept, but for another of that functional's relaxed forms, which HSE06 puts 20 meV per formula unit lower.", "r²SCAN+rVV10": -13.8, "PBEsol": -52.2, "LDA": -36.5, "HSE06": -83.1}, {"member": "n = 1 in 8 formula units, Ti₅La₂WO₁₆", "note": "As the cell repeats, its added La and W atoms form endless rows of sites under 4.7 Å apart. The rutile cell ends in another form in the LDA than in r²SCAN+rVV10 and PBEsol, so their values are for different structures, in which some distances differ by about 1.2 Å or more, even at one volume. The rutile cell is partly rebuilt, since in r²SCAN+rVV10 and PBEsol its framework has 4 bonds that the ideal phase lacks. The rutile cell is partly rebuilt, since in the LDA its framework has 7 bonds that the ideal phase lacks. The rutile cell is at the edge of what counts as that phase, since in the LDA its bonds or its shape have changed by more than the search itself allowed. The functionals end in different forms of the rutile cell, whose framework's bonds number 48 in r²SCAN+rVV10, 48 in PBEsol and 52 in the LDA. The anatase cell ends in another form in r²SCAN+rVV10 than in PBEsol and the LDA, so their values are for different structures, in which some distances differ by about 2.0 Å or more, even at one volume. From some starts the learned potential relaxed the anatase cell into another structure, which it put about 43 meV per formula unit lower, so that cell is probably only metastable. The anatase cell is partly rebuilt, since in r²SCAN+rVV10, PBEsol and the LDA its framework has 2 bonds that the ideal phase lacks.", "r²SCAN+rVV10": -116.9, "PBEsol": -120.2, "LDA": -98.6, "HSE06": -136.1}], "agreement": {"margin": 1.5, "all methods": {"on_each_member's_sign": {"agree": 3, "disagree": 0}, "on_each_pair's_order": {"agree": 2, "disagree": 1}}, "PBEsol against r²SCAN+rVV10": {"on_each_member's_sign": {"agree": 3, "disagree": 0}, "on_each_pair's_order": {"agree": 2, "disagree": 1}, "mean_difference": -33.4, "mean_absolute_difference_as_percent_of_the_mean_size": 74.2, "mean_absolute_difference_in_changes_between_members_as_percent_of_their_mean_size": 49.0}, "LDA against r²SCAN+rVV10": {"on_each_member's_sign": {"agree": 3, "disagree": 0}, "on_each_pair's_order": {"agree": 3, "disagree": 0}, "mean_difference": -11.6, "mean_absolute_difference_as_percent_of_the_mean_size": 52.8, "mean_absolute_difference_in_changes_between_members_as_percent_of_their_mean_size": 43.2}, "HSE06 against r²SCAN+rVV10": {"on_each_member's_sign": {"agree": 3, "disagree": 0}, "on_each_pair's_order": {"agree": 2, "disagree": 1}, "mean_difference": -58.5, "mean_absolute_difference_as_percent_of_the_mean_size": 130.0, "mean_absolute_difference_in_changes_between_members_as_percent_of_their_mean_size": 60.2}}}, {"quantity": "the α-PbO₂-type phase's energy over the rutile one's, in meV per formula unit", "methods_and_checks": [{"for": ["n = 0"], "about": "DFT in VASP at 0 K, in small ordered cells, from structures that the learned potential PET-MAD proposed. Each functional has its own relaxations, but for HSE06, which is on the r²SCAN+rVV10 structures. Of the checks against measurements that bear on such cells, r²SCAN+rVV10 passed none and missed 1, as the members' records say. Every method here puts undoped anatase, brookite and α-PbO₂-type TiO₂ below rutile, though all three are measured to lie above it."}, {"for": ["n = 1 in 16 formula units, Ti₁₃La₂WO₃₂", "n = 1 in 8 formula units, Ti₅La₂WO₁₆"], "about": "DFT in VASP at 0 K, in small ordered cells, from structures that the learned potential PET-MAD proposed. Each functional has its own relaxations, but for HSE06, which is on the r²SCAN+rVV10 structures. Of the checks against measurements that bear on such cells, r²SCAN+rVV10 passed none and missed 1, as the members' records say. A doped cell is one arrangement in one shape of cell, either of which can decide the sign of a change. Every method here puts undoped anatase, brookite and α-PbO₂-type TiO₂ below rutile, though all three are measured to lie above it."}], "members": [{"member": "n = 0", "r²SCAN+rVV10": -26.6, "PBEsol": -22.4, "LDA": -28.5, "HSE06": -6.2}, {"member": "n = 1 in 16 formula units, Ti₁₃La₂WO₃₂", "note": "As the cell repeats, its added La and W atoms form endless rows of sites under 4.7 Å apart, with the arrangement that is lowest in r²SCAN+rVV10 and the LDA. The rutile cell ends in another form in PBEsol than in r²SCAN+rVV10 and the LDA, so their values are for different structures, in which some distances differ by about 1.4 Å or more, even at one volume. The rutile cell is partly rebuilt, since in r²SCAN+rVV10, PBEsol and the LDA its framework has 2 bonds that the ideal phase lacks. The α-PbO₂-type cell is partly rebuilt, since its framework has 5 bonds that the ideal phase lacks. HSE06's energy for the rutile cell isn't for the form that r²SCAN+rVV10 kept, but for another of that functional's relaxed forms, which HSE06 puts 15 meV per formula unit lower.", "r²SCAN+rVV10": -112.2, "PBEsol": -92.1, "LDA": -111.2, "HSE06": -83.7}, {"member": "n = 1 in 8 formula units, Ti₅La₂WO₁₆", "note": "As the cell repeats, its added La and W atoms form endless rows of sites under 4.7 Å apart. The rutile cell ends in another form in the LDA than in r²SCAN+rVV10 and PBEsol, so their values are for different structures, in which some distances differ by about 1.2 Å or more, even at one volume. The rutile cell is partly rebuilt, since in r²SCAN+rVV10 and PBEsol its framework has 4 bonds that the ideal phase lacks. The rutile cell is partly rebuilt, since in the LDA its framework has 7 bonds that the ideal phase lacks. The rutile cell is at the edge of what counts as that phase, since in the LDA its bonds or its shape have changed by more than the search itself allowed. The functionals end in different forms of the rutile cell, whose framework's bonds number 48 in r²SCAN+rVV10, 48 in PBEsol and 52 in the LDA. The α-PbO₂-type cell is partly rebuilt, since its framework has 4 bonds that the ideal phase lacks.", "r²SCAN+rVV10": -256.3, "PBEsol": -210.6, "LDA": -251.2, "HSE06": -163.4}], "agreement": {"margin": 1.5, "all methods": {"on_each_member's_sign": {"agree": 3, "disagree": 0}, "on_each_pair's_order": {"agree": 3, "disagree": 0}}, "PBEsol against r²SCAN+rVV10": {"on_each_member's_sign": {"agree": 3, "disagree": 0}, "on_each_pair's_order": {"agree": 3, "disagree": 0}, "mean_difference": 23.3, "mean_absolute_difference_as_percent_of_the_mean_size": 17.7, "mean_absolute_difference_in_changes_between_members_as_percent_of_their_mean_size": 18.1}, "LDA against r²SCAN+rVV10": {"on_each_member's_sign": {"agree": 3, "disagree": 0}, "on_each_pair's_order": {"agree": 3, "disagree": 0}, "mean_difference": 1.4, "mean_absolute_difference_as_percent_of_the_mean_size": 2.0, "mean_absolute_difference_in_changes_between_members_as_percent_of_their_mean_size": 3.0}, "HSE06 against r²SCAN+rVV10": {"on_each_member's_sign": {"agree": 3, "disagree": 0}, "on_each_pair's_order": {"agree": 3, "disagree": 0}, "mean_difference": 47.3, "mean_absolute_difference_as_percent_of_the_mean_size": 35.9, "mean_absolute_difference_in_changes_between_members_as_percent_of_their_mean_size": 31.6}}}]}